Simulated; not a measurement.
{"formula": "TiFeRuSi", "space_group": "F-43m", "property": "point defect", "of": {"defect": "Ge on Si's site"}, "method": {"name": "DD-RSH-CAM supercell at one k-point, with the atoms held where r²SCAN left them after a search in PBEsol, and corrected for its size", "program": "VASP 6.6.1, with our DFT code for the band gap and the permittivities, and pydefect 0.10.1 for the correction"}, "notes": ["VASP then ran DD-RSH-CAM on one of the defect's structures and on the perfect cell, with the atoms held. Those are the states that were stable in r²SCAN or might become so, and the hybrid hasn't tested any other charge. The valence-band top is the perfect cell's highest level, moved by r²SCAN's step from its k-point to the true top, and the gap of 1.2 eV is DD-RSH-CAM's by our DFT code. DD-RSH-CAM's share of exact exchange falls from 100% at short range to 4% at long range, which is the inverse of the crystal's electronic permittivity, and is half way between at 0.3 Å. Where a band edge is made of d levels whose shell isn't full, DD-RSH-CAM's gap can be far too wide: by 1 to 3 eV in the monoxides from MnO to NiO (Liu et al., 2020, J. Phys.: Condens. Matter 32, 015502). In our tests it is 0.7 eV too wide in TiO₂, whose shell is empty, and in LiCoO₂, whose cobalt has no moment, it is 6.5 eV where HSE06 gives 4.2.", "An electron that might trap itself beside it wasn't sought. Only the nearest neighbours are listed, so longer bonds may be left out.", "The remaining notes are on the crystal's structure and ground state.", "r²SCAN puts the magnetic metals Cr, Fe and Co too low in energy beside many of their compounds, so one that has been made can seem unstable, most of all where that element is among its competing phases.", "In an intermetallic compound, boride, carbide or silicide of a transition metal, the gap in r²SCAN can be too wide as well as too narrow."], "structure": {"cell": {"a": 5.821}, "sites": [["Ti", "4a", 0, 0, 0], ["Fe", "4c", 0.25, 0.25, 0.25], ["Ru", "4d", 0.75, 0.75, 0.75], ["Si", "4b", 0.5, 0.5, 0.5]], "relaxed_in": "r²SCAN", "starting_structure": "a calculated one from the Open Quantum Materials Database"}, "values": {"host_band_gap_eV": 1.25, "stable_charges": [0], "transition_levels": []}, "ground_state": {"method": "r²SCAN", "program": "our DFT code", "energy_above_hull_meV_per_atom": 39, "magnetic_order": "none"}, "notes_on_the_results": {"notes": ["Charges from +2 to −2 were calculated, in a supercell of 64 atoms whose images lie 10.1 Å apart. There, at one mean-value k-point, away from Γ, VASP relaxed 13 defect structures with PBEsol, and then, with r²SCAN, the best at each charge that the defect held. A relaxation stops, often at its first step in the second functional, once it is predicted to gain under 4 meV more in the first or 8 meV in the second, and that gain is counted. One that runs out of steps may have up to 50 meV left. The size correction (after Kumagai and Oba) uses a static permittivity of 52.", "The defect is neutral at every Fermi level, with no level found in the gap. No positive state was found to be stable in the gap. No negative state was found to be stable in the gap.", "Counting from the valence-band top, the study from r²SCAN's energies, in HSE06's gap of 1.4 eV, has no level in the gap.", "At a charge of 0, it has 4 Fe at 2.54 Å, 4 Ru at 2.55 Å and 6 Ti at 2.92 Å, where Si had 4 Fe at 2.52 Å, 4 Ru at 2.52 Å and 6 Ti at 2.91 Å."], "on_the_method": {"known_error": "This sort of defect wasn't checked systematically, but donors' levels deeper than 0.1 eV were 0.4 eV from measured ones on average, and anion vacancies' 0.2 eV."}}, "run_times": {"this_property": ["Our DFT code, r²SCAN DFPT permittivity and Born charges with their ground state (4 atoms, 9×9×9 k-mesh, further k-points of its own for the field's response): 26 s on 4 vCPUs (Intel Xeon).", "Our DFT code, RPA@r²SCAN dielectric matrix at one q-point with its ground state (4 atoms, 2×2×2 k-mesh, 443 empty bands, 150 eV screening cutoff): 5 s on 4 vCPUs (Intel Xeon).", "Our DFT code, DD-RSH-CAM single point (4 atoms, 7×7×7 k-mesh): 13 s on 16 vCPUs (AMD EPYC).", "Our DFT code, DD-RSH-CAM's screened stand-in single point with band energies (4 atoms, 7×7×7 k-mesh, bands at 2 k-points): 28 s on 16 vCPUs (AMD EPYC).", "Our DFT code, r²SCAN single point (4 atoms, 6×6×6 k-mesh): 5 s on 4 vCPUs (AMD EPYC).", "Our DFT code, HSE06 single point with band energies (4 atoms, 7×7×7 k-mesh, bands at 2 k-points): 20 s on 16 vCPUs (AMD EPYC).", "Our DFT code, r²SCAN single point with band energies (4 atoms, 7×7×7 k-mesh, bands at 4 k-points): 5 s on 4 vCPUs (AMD EPYC).", "Our DFT code, r²SCAN DFPT Γ-point phonons, permittivity and Born charges with their ground state (4 atoms, 9×9×9 k-mesh, further k-points of its own for the field's response): 31 s on 4 vCPUs (AMD EPYC).", "pydefect, finite-size charge corrections, 11 runs: 2 to 3 s each on 4 vCPUs, summing to 28 s.", "Its runs, timed or not, include those on the perfect crystal, and the semilocal search for the defect's structures."]}}